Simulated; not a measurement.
{"formula": "CaZn2In", "space_group": "Pmma", "property": "orbital make-up of the electronic states", "method": {"name": "r²SCAN, with Löwdin's projections of the states", "program": "our DFT code", "known_error": "In our tests on 61 crystals, our DFT code and VASP agreed within 0.05 eV on a centre and 1 point on a share nine times in ten, but another choice of orbitals often changes a share by 10 to 60% of itself, and typically moves a centre by 0.1 eV, or by 0.3 for an early metal's d and 0.7 for a metal's p."}, "notes": ["Our DFT code projects the states on free atoms' orbitals, made orthogonal by Löwdin's method, and our own script averages over energy, so counts and shares are approximate.", "A shell's centre is the mean energy of the middle 80% of its filled states, over all its element's atoms, and its marks are the means around their 10% and 90% points. Its count includes its share of the bonds, so a formally empty shell has one too.", "In our tests against measurement (in arXiv:1505.05245 and arXiv:2007.11150), r²SCAN put the d states of Zn and Cd 1.6 to 3.2 eV too high.", "Energies are from the Fermi level, and states are counted down to −17 eV. A shell may have gaps between its marks, so its centre is a mean and needn't be a level. Weight in a distant band can pull a mark far out, and the centre too.", "Densities of states are of both spins, and are converged to about 5%, except beside narrow peaks and in dips. Those at the Fermi level are averaged over about 0.1 eV, so beside a steep edge they take in its tail.", "The rest of the states lies in shells that aren't named, such as most elements' outer s, or in no orbital, as between the atoms. Most metals' empty p shells aren't projected on, so their neighbours' counts and shares take in part of that weight.", "The empty d shell of Ca is projected on for the shares, and not for the counts.", "The d shell of Ca is wide enough to take in part of the neighbours' states, so its weight at the Fermi level can be too high.", "These states are calculated without spin–orbit coupling, which would split In 5p."], "values": {"filled_shells": {"Zn 3d": {"electrons_per_atom": 10.0, "centre_eV": -7.84, "lower_mark_eV": -8.4, "upper_mark_eV": -7.4}, "In 5s": {"electrons_per_atom": 1.5, "centre_eV": -5.63, "lower_mark_eV": -8.3, "upper_mark_eV": -2.2}, "In 5p": {"electrons_per_atom": 3.0, "centre_eV": -2.49, "lower_mark_eV": -6.3, "upper_mark_eV": -0.6}}, "states_at_the_fermi_level_per_eV_per_atom": 0.33, "mean_states_per_eV_per_atom_in_ranges_from_the_fermi_level": {"−1.5 to 0 eV": 0.36, "−0.3 to 0 eV": 0.29, "0 to 0.3 eV": 0.38, "0 to 1.5 eV": 0.4}, "shares_at_the_fermi_level_percent": {"In 5p": 34, "Ca 3d": 30, "In 5s": 6, "Zn 3d": 1, "the rest": 29}, "states_at_the_fermi_level_per_eV_per_atom_of_its_element": {"Ca 3d": 0.4, "Zn 3d": 0.008, "In 5s": 0.076, "In 5p": 0.45}}, "structure": {"cell": {"a": 5.214, "b": 4.267, "c": 7.499}, "sites": [["Ca", "2e", 0.25, 0, 0.3093], ["Zn", "2b", 0, 0.5, 0], ["Zn", "2e", 0.25, 0, 0.9052], ["In", "2f", 0.25, 0.5, 0.6456]], "relaxed_in": "r²SCAN", "starting_structure": "a calculated one, made by putting other elements into a structure from the Materials Project or the Crystallography Open Database and relaxing it with the learned potential PET-OMat"}, "ground_state": {"method": "r²SCAN", "program": "our DFT code", "energy_above_hull_meV_per_atom": 33, "magnetic_order": "none"}, "notes_on_the_results": {"notes": ["Within 1.5 eV of the Fermi level the density of states, per eV and atom and averaged over about 0.1 eV, is highest (0.61) at the upper end of that range. Within 1.5 eV of the Fermi level it is lowest (0.23) at −0.35 eV."]}, "run_times": {"this_property": ["Our DFT code, r²SCAN single point with density of states, 2 runs (8 atoms, 280 k-points, 1,755-point k-mesh for the density of states): 15 to 17 s each on 16 vCPUs (AMD EPYC).", "Of these, the runs added for the analysis of the shells (methods run: r²SCAN) used 4.0 vCPU-minutes.", "Of these, the runs added for the analysis of the Fermi level (methods run: r²SCAN) used 4.5 vCPU-minutes.", "A calculation may also rest on runs that weren't added for it."]}}